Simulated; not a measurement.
{"formula": "AlF3", "space_group": "Pm-3m", "property": "Seebeck coefficient against doping and temperature", "of": {"carriers": "holes"}, "method": {"name": "Boltzmann equation at a constant relaxation time, on r²SCAN's bands with spin–orbit coupling", "program": "The DFT code and BoltzTraP2 26.3.1"}, "notes": ["BoltzTraP2 interpolated the bands from 108 k-points that symmetry leaves distinct, and misses further points near the edges by about 1 meV.", "Each mass is that of one parabolic band with as many holes and the same conductivity or Seebeck coefficient.", "While one sign of carrier conducts, the coefficient depends on how the relaxation time changes with energy, and not on its length. The second set of values has scattering in proportion to the density of states, which in doped crystals missed measurements by more, nearly always falling short, and sometimes had the wrong sign.", "Doping only moves the Fermi level in the static crystal's bands, which is crude at 10²¹ per cm³. Phonon drag and polarons are left out, and whether the crystal can be so doped or so heated isn't calculated.", "The remaining notes are on the crystal's structure and ground state.", "A real form can lie above another if it is made at high pressure or temperature. DFT can also misrank two forms, as r²SCAN puts rutile above anatase, and hcp Co above bcc.", "The gap of a halide in r²SCAN is typically 25 to 35% too narrow, by our tests."], "caution": "Some of these results are doubtful; see the notes after them.", "values": {"net_doping_per_cm3": [1e+18, 1e+19, 1e+20, 1e+21], "seebeck_coefficient_microvolt_per_K": {"300 K": [800, 602, 404, 207], "600 K": [861, 662, 464, 266], "900 K": [895, 697, 499, 301]}, "seebeck_coefficient_with_scattering_by_density_of_states_microvolt_per_K": {"300 K": [776, 578, 382, 195], "600 K": [850, 652, 454, 257], "900 K": [885, 687, 488, 290]}, "conductivity_over_relaxation_time_1e18_per_ohm_m_s": {"300 K": [0.0095, 0.095, 0.95, 9.4], "600 K": [0.0091, 0.091, 0.91, 9.0], "900 K": [0.0087, 0.087, 0.87, 8.6]}, "fermi_level_below_the_valence_band_top_eV": {"300 K": [-0.18, -0.12, -0.06, 0.01], "600 K": [-0.4, -0.28, -0.16, -0.04], "900 K": [-0.64, -0.46, -0.29, -0.1]}, "conductivity_mass_in_electron_masses": {"300 K": [3.0, 3.0, 3.0, 3.0], "600 K": [3.1, 3.1, 3.1, 3.1], "900 K": [3.2, 3.2, 3.2, 3.3]}, "seebeck_mass_in_electron_masses": {"300 K": [11, 11, 11, 10], "600 K": [8.6, 8.6, 8.6, 8.3], "900 K": [7.5, 7.5, 7.5, 7.4]}, "highest_power_factor_over_relaxation_time_1e10_W_per_m_K2_s": {"300 K": 40, "600 K": 64, "900 K": 78}, "doping_at_that_power_factor_per_cm3": {"300 K": 1e+21, "600 K": 1e+21, "900 K": 1e+21}, "seebeck_coefficient_at_that_power_factor_microvolt_per_K": {"300 K": 207, "600 K": 266, "900 K": 301}, "gap_of_these_bands_eV": 8.65}, "structure": {"cell": {"a": 3.596}, "sites": [["Al", "1a", 0, 0, 0], ["F", "3d", 0.5, 0, 0]], "relaxed_in": "r²SCAN", "starting_structure": "a calculated one from the Materials Project"}, "ground_state": {"method": "r²SCAN", "program": "dft", "energy_above_hull_meV_per_atom": 10, "magnetic_order": "none"}, "notes_on_the_results": {"notes": ["The bands have a gap of 8.65 eV, against a gap of 8.66 eV without spin–orbit coupling.", "Within 0.3 eV of their top, the valence bands have maxima at R (one valley, shared by 2 bands) and at R (one valley, 0.03 eV lower). Valleys with a barrier of under 15 meV between them count as one.", "The highest power factor is sought among the dopings of 10¹⁷ to 10²¹ per cm³ that give the coefficient the carriers' own sign, and leave the Fermi level within 0.5 eV of the gap. At 300, 600 and 900 K it is still rising at one of those limits.", "The remaining notes are on the crystal's structure and ground state.", "The crystal lies 10 meV per atom above another structure of this formula, a measured one (COD 1000467) in space group R-3c."], "on_the_method": {"known_error": "In our only tests with gaps over 1 eV in r²SCAN, on three oxides and TiCoSb, whose gaps reach 2.2 eV, it fell short of all 14 measured coefficients, typically by a third."}}, "run_times": {"this_property": ["r²SCAN+SOC single point with band energies, 3 runs (4 atoms, 256 k-points): from 5 s (bands at 8 k-points) to 9 s (bands at 96 k-points) on 4 vCPUs (AMD EPYC), summing to 21 s.", "BoltzTraP2, band interpolation and Boltzmann transport (4 atoms, 7 bands, 108 irreducible k-points): 9 s on 4 vCPUs (Intel Xeon).", "BoltzTraP2, band interpolation and search for valleys (4 atoms, 7 bands, 108 irreducible k-points): 4 s on 4 vCPUs (Intel Xeon).", "Together these used 2.3 vCPU-minutes."]}}